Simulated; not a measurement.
{"film": "amorphous Ga₂O₃", "guest": "V", "charge": "+4", "method": "Plane-wave PAW DFT in our DFT code, at Γ, in fixed periodic cells with one added atom of the guest. Many starts were proposed by a learned potential, and r²SCAN found every structure here, with a cutoff of 330 eV, coarse grids and a held total spin. Energies are single points at those structures, with a free spin and the program's search for lower electronic states, in r²SCAN, r²SCAN+rVV10 and PBEsol at 570 eV, and in HSE06 and DD-PBE0 at 510 eV. (The cutoffs are smooth, and the program's warnings quote their upper ends, 10% higher.) Another method may prefer another site, spin or path than r²SCAN's. DD-PBE0 is PBE0 with 1/ε∞ of exact exchange, here 0.29. A full shell with a wide gap was tested for a magnetic state only in r²SCAN. There is no spin–orbit coupling, and no thermal or zero-point term. A cell's highest filled and lowest empty Kohn–Sham levels are given where they lie at the guest, shifted for its images, which can put them outside the gap.", "cells": "The film is modelled by 6 periodic cells, with no surface, which were chosen from 8 for a low energy and a wide gap. First the learned potential PET-MAD-S 1.6 quenched them from the melt at a median rate of about 50 K/ps, with springs to keep hot anions from pairing. r²SCAN, in an earlier build of our DFT code, then aged each by keeping whichever of over 100 local disturbances lowered it, and r²SCAN+rVV10 relaxed it to zero stress. This record uses 2 of them.", "check_against_measurements": "This film and charge haven't been checked. In the method's main check, which it missed, singly charged ions' barriers in SiO₂ and As₂Se₃ were about a quarter too low. Six looser comparisons were from 56% too low to 31% too high, and four disputed or doubtful measurements were missed by factors of 2 to 9.", "known_errors": "Cells' barriers scatter by a median 21% of their mean. A missed chain leaves a barrier too high, and a missed site too low. Searched twice as hard from another seed, 11 barriers under 2.8 eV moved by a mean of 7% (37% at worst). Higher ones are usually too high: 11 moved by a mean of 12% (39% at worst), mostly downwards. The RPA, at r²SCAN's structures, differed from 113 full shells' barriers by a mean of 4%, and VASP's r²SCAN from 14 barriers by 1%. In cells four times as large, 9 barriers at charge +1 moved by a mean of 1.4%, and 3 other saddles weren't found again. Real films have rarer and deeper traps, and other defects, than a few small cells do.", "film_alone": {"atoms_in_a_cell": {"Ga": 42, "O": 63}, "density_g_per_cm3": 5.33, "r²SCAN_permittivity_at_Γ_as_a_median_of_three_cells": {"static": 11.27, "optical": 3.47}, "gap_at_Γ_eV": {"r²SCAN": 2.6, "r²SCAN+rVV10": 2.55, "PBEsol": 1.95, "HSE06": 3.78, "DD-PBE0": 4.93}}, "definitions": "A cell's barrier is the highest top on the lowest chain of hops found that takes the guest from its lowest site to a site at least 10 Å away, and counts from the lowest site. The search, in r²SCAN, pulled the guest from the low sites in many directions, ran elastic bands between some of them, converged the saddles that mattered, and relaxed to both sides of each. The other methods were run only at the first site and r²SCAN's one or two highest tops, so they can miss their own highest. It's that atom's own barrier, with no field and no other defect. The charge is the whole cell's, and the barrier has no correction for its images. The film's strain energy is that of its atoms as they stand, with the guest taken away, over the untouched film. Its lasting change compares the last site with the first, each emptied and relaxed. Two of the film's atoms count as bonded up to 0.33 Å over their covalent radii's sum, unless both are Si, Ge, B or P and they share two or more N, O or C neighbours. A bond is listed as broken or made only if their distance also changes by over 0.5 Å, and a metal's contacts with metals, Si or Ge aren't listed.", "this_charge's_mean_energy_over_the_stablest_at_mid-gap_eV": {"r²SCAN": 0.0, "HSE06": 0.0}, "mean_barrier_eV": {"r²SCAN": 4.81, "r²SCAN+rVV10": 4.81, "PBEsol": 4.41, "HSE06": 4.91, "DD-PBE0": 4.98}, "methods_spread_percent_of_r²SCAN's": 12, "methods_agree_on_the_cells'_order": true, "rates": {"about": "log₁₀ of the rate a second of such a move, from each method's mean barrier, with an assumed prefactor of 10¹³ a second, no field, and the film and the charge unchanged. An error of 0.2 eV is 1.5 powers of ten at 400 °C.", "100 °C": {"r²SCAN": -52.0, "r²SCAN+rVV10": -52.0, "PBEsol": -46.6, "HSE06": -53.3, "DD-PBE0": -54.3, "r²SCAN's_slowest_and_fastest_cells": [-66.7, -37.3]}, "400 °C": {"r²SCAN": -23.0, "r²SCAN+rVV10": -23.0, "PBEsol": -20.0, "HSE06": -23.8, "DD-PBE0": -24.3, "r²SCAN's_slowest_and_fastest_cells": [-31.2, -14.9]}}, "by_cell": {"cell 1": {"search": "5 paths that a learned potential proposed, 485 pulls and 21 bands met 379 sites and 27 converged saddles, in 25,961 force calls, of which the last 5,965 gained little or nothing.", "barrier_eV": {"r²SCAN": 5.9, "r²SCAN+rVV10": 5.89, "PBEsol": 5.39, "HSE06": 6.07, "DD-PBE0": 6.19}, "r²SCAN": {"lowest_site": {"film's_bonds_changed": {"broken": {"Ga–O": 20}, "made": {"Ga–O": 15}}, "neighbours_Å": "O 1.69, O 1.92, O 1.92, O 1.93, O 1.95", "guest's_Bader_charge_e": 2.16, "cell's_moment_μB": 1.0, "guest's_Hirshfeld_moment_μB": 0.94, "highest_filled_level": {"over_the_film's_valence_edge_eV": 0.26, "share_on_the_guest": 0.74}, "film's_strain_energy_eV": 7.13, "atoms_within_3.6_Å_of_the_guest_xyz": "O 1.23 0.15 1.16; O -0.41 -1.86 0.23; O -1.71 0.21 0.86; O -0.36 1.87 -0.32; O 0.87 -0.15 -1.74; O -1.98 0.25 -1.97; Ga -1.57 -1.84 1.73; Ga -1.26 1.95 -1.97; Ga -1.67 1.97 1.62; Ga 1.95 1.33 -2.07; Ga -3.11 -0.46 -0.52; Ga 0.79 -3.17 -0.28; Ga 2.49 -1.33 1.79; O 2.40 -2.55 0.38; Ga 0.67 3.45 0.27; Ga 0.46 -0.99 -3.35"}, "highest_top": {"distance_from_the_lowest_site_Å": 9.1, "film's_bonds_changed_since_then": {"broken": {"Ga–O": 15}, "made": {"Ga–O": 15}}, "neighbours_Å": "O 1.69, O 1.81, O 1.85, O 2.06, O 2.16, Ga 2.52", "guest's_Bader_charge_e": 2.05, "cell's_moment_μB": 1.0, "guest's_Hirshfeld_moment_μB": 0.89, "highest_filled_level": {"over_the_film's_valence_edge_eV": -0.25, "share_on_the_guest": 0.66}, "lowest_empty_level": {"over_the_film's_valence_edge_eV": 1.22, "share_on_the_guest": 0.63}, "film's_strain_energy_eV": 10.1, "atoms_within_3.6_Å_of_the_guest_xyz": "O 0.00 -0.13 1.69; O 1.40 1.12 -0.21; O 0.76 -1.38 -0.98; O -1.05 1.77 0.15; O -1.05 0.27 -1.87; Ga -2.47 0.35 -0.33; Ga 0.58 2.14 1.27; Ga 2.62 -0.02 -1.20; Ga -0.79 -1.69 -2.20; Ga -0.63 -1.82 2.32; O -2.46 -1.49 -0.91; O -2.82 -0.13 1.50; O 0.79 -2.72 1.61; Ga 1.91 -2.82 -0.21; O 3.14 -1.46 0.09; O 1.58 1.21 -2.85"}, "hops": [{"top_eV": 5.29, "top_is": "the highest point of a pull or a band, as no saddle converged", "neighbours_at_the_top_Å": "O 1.79, O 1.80, O 1.94, O 2.07, O 2.11, O 2.71, O 2.73", "next_site_eV": 0.3, "neighbours_there_Å": "O 1.71, O 1.91, O 1.92, O 1.94, O 1.94, O 2.76", "guest_moves_Å": 0.1, "film's_largest_move_Å": 0.9, "lesser_sites_passed": 2}, {"top_eV": 4.78, "top_is": "the highest point of a pull or a band, as no saddle converged", "neighbours_at_the_top_Å": "O 1.78, O 1.82, O 1.82, O 2.12, O 2.13", "next_site_eV": 0.63, "neighbours_there_Å": "O 1.75, O 1.81, O 1.83, O 1.84", "guest_moves_Å": 3.3, "film's_largest_move_Å": 3.2, "lesser_sites_passed": 7}, {"top_eV": 5.33, "top_is": "the highest point of a pull or a band, as no saddle converged", "neighbours_at_the_top_Å": "O 1.74, O 1.84, O 1.87, O 2.02, O 2.04, O 2.29", "next_site_eV": 1.54, "neighbours_there_Å": "O 1.75, O 1.91, O 1.96, O 2.08, O 2.08, O 2.14", "guest_moves_Å": 3.6, "film's_largest_move_Å": 3.8, "lesser_sites_passed": 8}, {"top_eV": 5.73, "top_is": "the highest point of a pull or a band, as no saddle converged", "neighbours_at_the_top_Å": "O 1.70, O 1.85, O 1.90, O 1.90, O 2.50", "next_site_eV": 2.37, "neighbours_there_Å": "O 1.73, O 1.86, O 1.90, O 1.90, O 1.99", "guest_moves_Å": 1.0, "film's_largest_move_Å": 1.4, "lesser_sites_passed": 1}, {"top_eV": 5.9, "top_is": "the highest point of a pull or a band, as no saddle converged", "neighbours_at_the_top_Å": "O 1.69, O 1.81, O 1.85, O 2.06, O 2.16, Ga 2.52", "next_site_eV": 1.65, "neighbours_there_Å": "O 1.72, O 1.91, O 1.97, O 1.98, O 2.07, O 2.14", "guest_moves_Å": 3.1, "film's_largest_move_Å": 1.9, "lesser_sites_passed": 2}, {"top_eV": 4.64, "top_is": "the highest point of a pull or a band, as no saddle converged", "neighbours_at_the_top_Å": "O 1.75, O 1.80, O 1.80, O 2.13, O 2.71", "next_site_eV": 3.25, "neighbours_there_Å": "O 1.70, O 1.82, O 1.85, O 1.91, O 2.60", "guest_moves_Å": 2.5, "film's_largest_move_Å": 1.3, "lesser_sites_passed": 1}], "film's_bonds_changed_at_the_end": {"broken": {"Ga–O": 17}, "made": {"Ga–O": 14}}, "lasting_change_in_the_film_eV": 0.12}}, "cell 2": {"search": "8 paths that a learned potential proposed, 302 pulls and 18 bands met 285 sites and 64 converged saddles, in 18,359 force calls, of which the last 3,431 gained little or nothing.", "barrier_eV": {"r²SCAN": 3.73, "r²SCAN+rVV10": 3.73, "PBEsol": 3.42, "HSE06": 3.74, "DD-PBE0": 3.77}, "r²SCAN": {"lowest_site": {"film's_bonds_changed": {"broken": {"Ga–O": 27}, "made": {"Ga–O": 25}}, "neighbours_Å": "O 1.69, O 1.88, O 1.94, O 1.95, O 2.35, O 2.38", "guest's_Bader_charge_e": 2.17, "cell's_moment_μB": 1.0, "guest's_Hirshfeld_moment_μB": 0.96, "highest_filled_level": {"over_the_film's_valence_edge_eV": 0.71, "share_on_the_guest": 0.69}, "film's_strain_energy_eV": 8.79, "atoms_within_3.6_Å_of_the_guest_xyz": "O -1.32 0.37 -0.99; O -0.62 0.84 1.57; O -0.70 -1.76 0.45; O 1.87 -0.17 0.51; O 0.58 2.08 -0.93; O 0.93 -0.47 -2.14; Ga -1.29 2.27 -1.50; Ga 1.45 1.38 -2.51; Ga -0.44 -2.42 2.15; Ga 3.15 -0.51 -0.90; Ga -2.45 1.12 1.94; Ga -1.43 -3.02 -0.67; Ga -0.11 0.53 3.43; Ga 1.35 3.22 0.29; Ga 2.63 -0.40 2.28; O -2.40 2.56 0.31; O 2.49 -2.32 -0.94; O 1.70 1.06 2.98; O 0.59 -1.41 3.25"}, "highest_top": {"distance_from_the_lowest_site_Å": 1.6, "film's_bonds_changed_since_then": {"broken": {"Ga–O": 8}, "made": {"Ga–O": 5}}, "neighbours_Å": "O 1.66, O 1.80, O 1.84, O 2.05, O 2.45, Ga 2.91", "guest's_Bader_charge_e": 2.08, "cell's_moment_μB": 1.0, "guest's_Hirshfeld_moment_μB": 0.91, "highest_filled_level": {"over_the_film's_valence_edge_eV": 0.3, "share_on_the_guest": 0.69}, "film's_strain_energy_eV": 10.55, "atoms_within_3.6_Å_of_the_guest_xyz": "O -1.66 0.06 0.12; O 0.99 -0.98 1.14; O 0.06 -0.74 -1.69; O 0.13 1.86 -0.84; O 2.29 0.20 -0.84; Ga 0.19 1.10 -2.50; Ga 2.30 -1.58 -0.29; Ga -0.01 1.37 2.57; Ga -2.42 1.41 -0.88; O -1.60 0.33 2.68; O 1.71 1.88 1.96; O -1.71 0.82 -2.69; Ga -1.27 -1.25 -2.87; O -1.84 -2.78 1.00; O 1.33 -3.25 -0.21"}, "hops": [{"top_eV": 3.73, "neighbours_at_the_top_Å": "O 1.66, O 1.80, O 1.84, O 2.05, O 2.45, Ga 2.91", "next_site_eV": 0.47, "neighbours_there_Å": "O 1.78, O 1.81, O 1.84, O 1.90, O 2.04", "guest_moves_Å": 3.8, "film's_largest_move_Å": 2.5, "lesser_sites_passed": 5}, {"top_eV": 2.1, "top_is": "the highest point of a pull or a band, as no saddle converged", "neighbours_at_the_top_Å": "O 1.71, O 1.79, O 1.80, O 1.90, O 2.76", "next_site_eV": 1.07, "neighbours_there_Å": "O 1.66, O 1.88, O 1.91, O 1.96, O 2.06", "guest_moves_Å": 1.7, "film's_largest_move_Å": 1.2}, {"top_eV": 2.26, "neighbours_at_the_top_Å": "O 1.68, O 1.83, O 1.85, O 1.88, O 2.37", "next_site_eV": 0.42, "neighbours_there_Å": "O 1.69, O 1.85, O 1.89, O 1.97, O 2.04", "guest_moves_Å": 0.9, "film's_largest_move_Å": 1.2, "lesser_sites_passed": 1}, {"top_eV": 2.93, "neighbours_at_the_top_Å": "O 1.66, O 1.77, O 1.88, O 2.00", "next_site_eV": 1.29, "neighbours_there_Å": "O 1.73, O 1.82, O 1.83, O 1.84, O 2.67", "guest_moves_Å": 2.7, "film's_largest_move_Å": 1.9, "lesser_sites_passed": 5}, {"top_eV": 3.36, "neighbours_at_the_top_Å": "O 1.65, O 1.83, O 1.92, O 1.92, O 2.75", "next_site_eV": 2.7, "neighbours_there_Å": "O 1.65, O 1.92, O 1.96, O 2.02, O 2.27, O 2.30", "guest_moves_Å": 1.8, "film's_largest_move_Å": 0.9}, {"top_eV": 3.46, "neighbours_at_the_top_Å": "O 1.64, O 1.87, O 1.97, O 2.08, O 2.56, O 2.62", "next_site_eV": 1.72, "neighbours_there_Å": "O 1.67, O 1.87, O 1.93, O 2.13, O 2.25, O 2.61", "guest_moves_Å": 1.9, "film's_largest_move_Å": 1.2, "lesser_sites_passed": 1}], "film's_bonds_changed_at_the_end": {"broken": {"Ga–O": 35}, "made": {"Ga–O": 29}}, "lasting_change_in_the_film_eV": -1.84}}}, "doubts": ["Some of these results are doubtful; see the notes after them."], "notes_on_the_results": {"doubts": ["The highest top in cell 1 is the highest point of a pull or a band, as no saddle converged, so it's rough, and more often too high than too low."]}, "run_times": ["further relaxations at one charge, in r²SCAN at the searches' cutoff, in our DFT code, 2 runs (106 atoms): 136 to 170 s each on one H100.", "a stretch of the search for hops, in r²SCAN at the searches' cutoff, in our DFT code, 6 runs (106 atoms): 777 to 2,804 s each on one H100.", "searches for saddles and their ends with a learned potential, and not DFT, 4 runs (106 atoms): 780 to 846 s each on one shared H100.", "saddles from proposed paths, in r²SCAN at the searches' cutoff, in our DFT code, 2 runs (106 atoms): 278 to 429 s each on one H100.", "bands that could complete a lower chain, in r²SCAN at the searches' cutoff, in our DFT code, 3 runs (106 atoms): 75 to 166 s each on one H100.", "single points in r²SCAN, with the search for lower states, in our DFT code, 8 runs (105 to 106 atoms): 157 to 911 s each on 8 vCPUs (AMD EPYC 9755).", "single points in r²SCAN, then r²SCAN+rVV10, then PBEsol, with the search for lower states, in our DFT code, 5 runs (106 atoms): 243 to 426 s each on 8 vCPUs (AMD EPYC 9755).", "single points in HSE06, then DD-PBE0, with the search for lower states, in our DFT code, 5 runs (106 atoms): 28 to 43 s each on one H100.", "relaxations of the film with the guest taken out, in r²SCAN at the searches' cutoff, in our DFT code, 2 runs (105 atoms): 318 to 497 s each on 4 vCPUs (AMD EPYC 9755)."]}